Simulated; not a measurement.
{"formula": "CsYTe2", "space_group": "R-3m", "property": "refractive index and optical absorption", "method": {"name": "r²SCAN+rVV10 by independent particles, moved to HSE06's gap, without excitons, local fields, phonons or spin–orbit coupling", "program": "dft", "known_error": "In our tests on 54 crystals with direct gaps over 1.2 eV, it missed the refractive index measured below the gap by 3% on average, while Abbe numbers were about a quarter too high, and absorption near the edge was often only half the measured."}, "notes": ["If p, d or f levels of Te form a band edge, spin–orbit coupling mixes them, which can brighten a weak or forbidden transition, though not one that parity forbids.", "The onsets share the error of HSE06's gap. In our tests on 150 semiconductors to which it gave 1 to 4 eV, HSE06 missed the measured gap by 0.3 eV on average, and was up to about 1 eV too narrow in ionic ones.", "The remaining notes are on the crystal's structure and ground state.", "The gap in r²SCAN+rVV10 is typically 20 to 30% too narrow, by our tests.", "With spin–orbit coupling a gap in r²SCAN+rVV10 is usually too narrow, so it needn't be nearer the real one than the gap without."], "caution": "Some of these results are doubtful; see the notes after them.", "values": {"refractive_index_at_long_wavelengths": 2.45, "electronic_permittivity": 5.99, "refractive_index_at_589_nm": 2.72, "refractive_index_at_589_nm_by_polarisation": {"across c": 2.77, "along c": 2.6}, "birefringence_at_long_wavelengths": 0.097, "birefringence_at_589_nm": 0.179, "abbe_number": null, "onset_of_direct_absorption_at_1_per_μm_eV": 2.86, "onset_above_band_gap_eV": 0.91, "onset_of_direct_absorption_at_10_per_μm_eV": 2.95, "direct_absorption_at_589_nm_per_μm": 0, "efficiency_of_an_ideal_solar_cell_0.5_μm_thick_by_direct_absorption_percent": 4.1}, "structure": {"cell": {"a": 4.504, "c": 26.566}, "sites": [["Cs", "3a", 0, 0, 0], ["Y", "3b", 0, 0, 0.5], ["Te", "6c", 0, 0, 0.2305]], "relaxed_in": "r²SCAN+rVV10", "starting_structure": "a calculated one from the Alexandria database"}, "ground_state": {"method": "r²SCAN+rVV10", "program": "dft", "energy_above_hull_meV_per_atom": 0, "magnetic_order": "none"}, "notes_on_the_results": {"notes": ["Every transition is moved up by 0.44 eV, which makes the least direct gap 2.75 eV, as in HSE06. The band gap in HSE06 is 1.95 eV, and without phonons nothing is absorbed between the two.", "The transition across r²SCAN+rVV10's least direct gap, at Γ, is weak: its Kane energy 2|p|²/m is 0.13 eV, as a mean over polarisations (0.19 across c and 0.00 along c). That is summed over the 2 transitions within about 0.03 eV of the lowest. The first transition at that point whose mean Kane energy is 1 eV or more lies 0.27 eV higher.", "The polarisations' onsets lie close together: their spread, from where one reaches 1 per μm to where all do, is 0.01 eV.", "Up to 10 eV, the mean ε₂, smoothed by 0.1 eV, has peaks of 9.5 at 3.3 eV, 9.0 at 5.2 eV and 7.5 at 6.0 eV.", "The mean index rises by 0.3192 from 656 to 486 nm, for an Abbe number of 5.4, which doesn't count, since the crystal absorbs at or near those wavelengths.", "Sunlight (AM1.5G) offers 15.7 mA/cm² above the band gap of 1.95 eV, of which a film 500 nm thick on a mirror, with no reflection at its front, absorbs 2.8 by direct transitions. With only the radiative loss of a perfect absorber with that gap, a film's efficiency would be 4.1%. With so indirect a gap a real film also absorbs with a phonon's help, as silicon does, and could be far more efficient.", "Spin–orbit coupling, which is left out, narrows the least direct gap by 0.32 eV, and may move the onsets by as much. A solar cell's efficiency could be far from this one."]}, "run_times": {"this_property": ["HSE06 single point with band energies (4 atoms, 64 k-points, bands at 2 k-points): 7 s on 16 vCPUs (AMD EPYC).", "r²SCAN+rVV10 single point with independent-particle optics (4 atoms, 108 k-points, 58 bands, k·p interpolation between the k-points): 37 s on 4 vCPUs (Intel Xeon).", "r²SCAN+rVV10 single point with independent-particle optics (4 atoms, 108 k-points, 1 k-point for the optics, 15 empty bands): 14 s on 4 vCPUs (Intel Xeon).", "Together these used 5.3 vCPU-minutes."]}}